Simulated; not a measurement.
{"property": "adsorption energy", "adsorbate": "pyridine", "adsorbate_name": "pyridine", "adsorbate_formula": "C5H5N", "surface": "bare NiSi(010), in the setting Pnma, whose b is the shortest axis", "series": ["Adsorption of aromatic rings on bare NiSi(010), in the setting Pnma, whose b is the shortest axis, changing the ring", "Adsorption of pyridine on bare silicides and aluminides, changing the compound"], "definition": "The energy of the slab with one adsorbate, less those of the relaxed clean slab and the free adsorbate, so that a negative one means binding. It has no zero-point, thermal or spin–orbit term.", "method": "Plane-wave PAW DFT, with a dipole correction and Gaussian smearing of 0.2 eV, extrapolated to none. r²SCAN+rVV10 relaxed the slabs at a cutoff of 570 eV with a shifted 2×2 mesh, and their energies are single points with a shifted 3×3 mesh. rev-vdW-DF2 and vdW-DF2 each relaxed the lowest structure and its references again, with no search of its own (so a looser form may be lower in it) and with the slab scaled to its own lattice, at 510 eV (570 for vdW-DF2). The free adsorbate is in a box, at Γ with 0.01 eV of smearing, relaxed from a conformer that the learned potential OrbMol chose. The DFT code's cutoffs are the middle of a smooth edge, and its single points have its search for lower electronic states. The slab's runs have no spin.", "slab": "The slab was cut from the bulk crystal, with 5 atomic layers. The lowest 2 are held at the bulk's places. Its cell has 40 Ni and 40 Si, and one adsorbate on one side, which is 0.89 per nm².", "search": "The learned potential PET-MAD with D3 and another learned potential proposed poses from 240 starts and 64 further moves. DFT took a few steps in 10 trials, and went on to relax 3. The search was for the whole molecule, and didn't look for its reactions, whose products may lie much lower. Starts were put in contact, so a barrier may lie between the gas and a structure here.", "known_errors": "This sort of face wasn't checked against measurements. On others r²SCAN+rVV10 mostly bound small adsorbates too strongly, with mean errors of 23% for atoms, radicals and CO on bare metals, 31% for other molecules there and 41% on bare conducting compounds. Against the RPA on its own structures, on Cu, Ru, Mo and TiN, r²SCAN+rVV10 bound molecules more strongly by 0.42 eV on average (44%, in 38 cases), and atoms and radicals by 0.45 eV (12%, in 17). rev-vdW-DF2 did so by 21% and 13%. In 70 random cases, two searches that were at least as thorough as this one differed by over 0.05 eV in five (by up to 1.2 eV, or about 50%), and in a sixth only one of them found a minimum with the molecule whole. So a lower structure is missed in a few per cent or more. In 25 cases, 1.3 to 2 times the area moved the energy by 0.02 eV on average (1%), and 0.19 at most. On ten metallic faces two more held layers moved CO's and O's energies by 0.06 eV on average (2%), and by 0.13 at most.", "notes": ["This five-layer slab takes a (1×2) distortion of up to 0.5 Å, which is calculated and not a measured one, and an adsorbate can change it.", "The energies here count from a higher, metastable form."], "doubts": ["Some of these results are doubtful; see the notes after them."], "adsorption_energy_eV": {"r²SCAN+rVV10": -2.24, "rev-vdW-DF2": -1.89, "vdW-DF2": -0.63}, "agreement": "The 3 functionals agree on the sign. They span 1.61 eV, or 72% of r²SCAN+rVV10's value.", "log10_of_the_desorption_rate_per_s": {"about": "Only an estimate, which takes the binding energy for the barrier. Its prefactor of 1e16 per second is assumed, and could be off by two or three powers of ten. Each 0.1 eV of error in the energy is about another, and r²SCAN+rVV10 mostly binds too strongly, so the true rate is probably higher, and may lie outside the range. A reaction may come first.", "150 °C": {"r²SCAN+rVV10": -11, "range_over_the_functionals": [-11, 8]}, "300 °C": {"r²SCAN+rVV10": -4, "range_over_the_functionals": [-4, 10]}}, "in_r²SCAN+rVV10": {"geometry": {"about": "A bond here is a distance within 0.4 Å of the sum of two covalent radii, or 0.3 Å with H.", "binding": "Its N is bonded to 1 Si of the surface; 2 of its C are each bonded to 1 Ni of the surface; 2 of its C are each bonded to 1 Si of the surface.", "bonds_to_the_surface": {"adsorbate N (which had bonds to 2 C) to surface Si": {"ang": [1.83], "bond_index_ICOBI": [0.66]}, "adsorbate C (which had bonds to 2 C and 1 H) to surface Ni": {"ang": [2.1, 2.18], "bond_index_ICOBI": [0.24, 0.25]}, "adsorbate C (which had bonds to 1 C, 1 H and 1 N) to surface Si": {"ang": [2.04], "bond_index_ICOBI": [0.74]}, "adsorbate C (which had bonds to 2 C and 1 H) to surface Si": {"ang": [2.15], "bond_index_ICOBI": [0.48]}}, "height_of_its_lowest_N_over_the_outermost_Ni_and_Si_ang": 1.5, "its_most_changed_bonds_free_and_adsorbed_ang": {"C–N": [[1.334, 1.49], [1.334, 1.337]], "C–C": [[1.389, 1.497], [1.388, 1.48], [1.389, 1.404], [1.388, 1.388]], "C–H": [[1.086, 1.099], [1.086, 1.09], [1.083, 1.086], [1.083, 1.086]]}, "largest_move_in_the_slab_but_for_H_ang": {"Si": 0.33}, "shortest_distance_to_its_periodic_images_ang": 5.72}, "parts_of_the_energy_eV": {"straining_the_slab": 0.51, "straining_the_adsorbate": 2.77, "between_its_periodic_images_without_the_slab": 0.0, "joining_the_two_in_those_shapes": -5.52}, "rVV10's_term_within_the_whole_eV": -0.56, "bader_charges_e": {"net_on_the_adsorbate's_atoms": -1.45, "at_its_closest_bonds_before_and_after": {"adsorbate N (which had bonds to 2 C)": [-1.24, -1.5], "adsorbate C (which had bonds to 1 C, 1 H and 1 N)": [0.58, -0.2], "surface Ni": [-0.53, -0.26], "adsorbate C (which had bonds to 2 C and 1 H)": [-0.01, -0.1]}}, "dipole_of_the_free_adsorbate_debye": 2.27, "work_function_clean_and_covered_eV": [4.81, 3.96], "d_band_centre_of_the_clean_site_from_the_fermi_level_eV": {"Ni": -1.97}, "other_relaxed_structures": [{"binding": "Its N is bonded to 1 Si of the surface; 2 of its C are each bonded to 1 Si of the surface; 2 of its C are each bonded to 1 Ni of the surface.", "closest_bonds": ["adsorbate N (which had bonds to 2 C) to surface Si, 1.89 Å", "adsorbate C (which had bonds to 2 C and 1 H) to surface Si, 1.98 Å"], "energy_from_the_same_zero_eV": -2.09}, {"binding": "Its N is bonded to 1 Si of the surface; 4 of its C are each bonded to 1 Ni of the surface. Within the slab 1 Si–Si and 2 Ni–Si bonds opened and 2 Si–Si and 1 Ni–Si bonds formed.", "closest_bonds": ["adsorbate N (which had bonds to 2 C) to surface Si, 1.86 Å", "adsorbate C (which had bonds to 2 C and 1 H) to surface Ni, 2.04 Å"], "energy_from_the_same_zero_eV": -1.73}], "structure": {"about": "In Å, from the slab's nearest atom, with z along the outward normal.", "cell_ang": [[10.179, 0.0, 0.0], [0.0, 11.095, 0.0], [0.0, 0.0, 28.0]], "adsorbate": ["C 1.25 3.59 2.18", "C -0.11 3.48 1.95", "C -0.81 2.19 1.66", "N 0.16 1.07 1.47", "C 1.43 1.17 1.87", "C 2.10 2.38 2.09", "H 1.66 4.48 2.64", "H -0.76 4.29 2.28", "H -1.44 1.91 2.52", "H 2.01 0.24 1.81", "H 3.04 2.36 2.64"], "nearest_atoms_of_the_slab": ["Si 0.00 0.00 0.00", "Si -2.11 2.60 0.14", "Ni 0.95 4.25 0.20", "Si 2.63 2.70 0.03", "Ni -1.51 4.95 -0.15", "Ni 3.54 -1.40 -0.05", "Ni 1.12 1.66 -1.48", "Ni 0.99 -2.18 -0.13", "Si 2.00 -0.54 -1.42", "Ni -1.41 1.05 -1.48", "Si -0.43 3.34 -1.48", "Si 0.24 6.49 -0.08", "Ni 3.60 4.83 -0.17", "Ni -1.59 -1.55 -0.02", "Ni 3.66 1.05 -1.35", "Si 5.27 -0.01 0.05"]}}, "as_the_other_functionals_relaxed_it": {"rev-vdW-DF2": {"lattice_longer_by_percent": 0.9, "binding": "Its N is bonded to 1 Si of the surface; 2 of its C are each bonded to 1 Ni of the surface; 2 of its C are each bonded to 1 Si of the surface. Within the slab 2 Ni–Si bonds formed.", "bond_from_its_N_to_Si_ang": 1.83, "clean_slab's_largest_move_from_r²SCAN+rVV10's_scaled_one_ang": 0.5}, "vdW-DF2": {"lattice_longer_by_percent": 4.0, "binding": "Its N is bonded to 1 Si of the surface; 1 of its C is bonded to 1 Si of the surface.", "bond_from_its_N_to_Si_ang": 1.82, "clean_slab's_largest_move_from_r²SCAN+rVV10's_scaled_one_ang": 0.5}}, "orbital_levels_from_the_vacuum_eV": {"about": "An empty level within 1.2 eV of the vacuum is left out.", "r²SCAN+rVV10": {"free_adsorbate": {"highest_filled": -6.22, "lowest_empty": -1.66}}}, "notes_on_the_results": {"doubts": ["In rev-vdW-DF2 an atom of the slab far from the adsorbate moved by 0.4 Å, so that value may depend on the size of the cell, and compare two forms of the slab."]}, "runs_below": "They are those on the slab with its adsorbate, and any that ran out of memory. The references' had like inputs, and are left out with their warnings. The first steps were stopped after six on purpose, which the DFT code can call a failure.", "run_times": ["relaxations with a learned potential, and not DFT (91 atoms): 37 s on one shared H100.", "search for poses with the learned potential PET-MAD-S 1.6.0 and D3 (91 atoms): 1,403 s on 16 vCPUs (AMD EPYC).", "r²SCAN+rVV10 first steps from several poses in the DFT code, 3 runs (91 atoms): 409 to 943 s each on 8 vCPUs (AMD EPYC).", "r²SCAN+rVV10 relaxation, 3 runs (91 atoms): 170 to 251 s each on 8 vCPUs (AMD EPYC).", "run in the DFT code that needed more memory: 494 s on 8 vCPUs (AMD EPYC).", "r²SCAN+rVV10 single point (91 atoms): 488 s on 16 vCPUs (AMD EPYC).", "r²SCAN+rVV10 single point, 2 runs (91 atoms): 430 to 510 s each on 8 vCPUs (AMD EPYC).", "rev-vdW-DF2 relaxation (91 atoms): 219 s on 8 vCPUs (AMD EPYC).", "rev-vdW-DF2 single point (91 atoms): 143 s on 8 vCPUs (AMD EPYC).", "vdW-DF2 relaxation (91 atoms): 556 s on 8 vCPUs (AMD EPYC).", "vdW-DF2 single point (91 atoms): 96 s on 8 vCPUs (AMD EPYC)."]}